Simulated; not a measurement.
{"formula": "SnSeS", "space_group": "P3m1", "property": "point defect", "of": {"defect": "F on S's site"}, "method": {"name": "r²SCAN+rVV10 supercell at one k-point, searched from several starting structures in PBEsol, corrected for its size, and set against HSE06's band edges", "program": "VASP 6.6.1, with our DFT code for the band edges and the permittivity, and pydefect 0.10.1 for the correction"}, "notes": ["Charges from +1 to −1 were calculated, in a supercell of 54 atoms whose images lie 11.2 Å apart. There, at one mean-value k-point, away from Γ, VASP relaxed twelve defect structures with PBEsol, and then, with r²SCAN+rVV10, the best at each charge that the defect held. A relaxation stops, often at its first step in the second functional, once it is predicted to gain under 4 meV more in the first or 8 meV in the second, and that gain is counted. One that runs out of steps may have up to 50 meV left. The size correction (after Kumagai and Oba) uses a static permittivity of 6.7 to 19.0 by axis.", "Only the nearest neighbours are listed, so longer bonds may be left out.", "The remaining notes are on the crystal's structure and ground state.", "The gap in r²SCAN+rVV10 is typically 20 to 30% too narrow, by our tests.", "With spin–orbit coupling a gap in r²SCAN+rVV10 is usually too narrow, so it needn't be nearer the real one than the gap without."], "caution": "Some of these results are doubtful; see the notes after them.", "structure": {"cell": {"a": 3.744, "c": 6.097}, "sites": [["Sn", "1a", 0, 0, 0], ["Se", "1b", "1/3", "2/3", 0.2611], ["S", "1c", "2/3", "1/3", 0.7624]], "relaxed_in": "r²SCAN+rVV10", "starting_structure": "a calculated one from the Materials Project"}, "values": {"host_band_gap_eV": 1.62, "stable_charges": [1, 0], "further_charges_may_be_stable": true, "transition_levels": [{"charges": "+1/0", "above_valence_band_eV": null, "below_conduction_band_eV": null}], "formation_energy_with_fermi_level_at_valence_band_top_eV": {"+1": -0.37, "0": null, "-1": 2.52}, "formation_energy_with_fermi_level_in_mid_gap_eV": 0.44, "growth_for_these_energies": {"favours_the_defect": "most", "chemical_potentials_from_elements_at_0_K_eV": {"F": -3.38, "S": -0.49}, "in_equilibrium_with": ["the phases into which the crystal would decompose, in its place", "solid SnS₂ from the Materials Project", "solid SnSe₂ from the Materials Project", "solid Sn₃F₈ from the Materials Project", "solid SnSe from the Materials Project"]}, "unpaired_electrons": {"+1": 0, "0": 1}}, "ground_state": {"method": "r²SCAN+rVV10", "program": "our DFT code", "energy_above_hull_meV_per_atom": 14, "magnetic_order": "none"}, "notes_on_the_results": {"notes": ["Aligned by the mean electrostatic potential, HSE06's valence-band top lies 0.24 eV below r²SCAN+rVV10's, and its conduction-band bottom 0.18 eV above r²SCAN+rVV10's, whose gap is 1.20 eV with the supercell's settings. These values leave out spin–orbit coupling, which narrows the ground state's gap by 0.12 eV. Unless it is said below, a deep level stays put while those edges move, so its depth changes by that edge's shift.", "It isn't known whether the defect can turn negative.", "At a charge of +1, it has 2 Sn at 2.26 Å, where S had 3 Sn at 2.60 Å (of which 1 Sn is now 2.92 Å away), and lies 0.6 Å off the site. At a charge of 0 the defect has the localised electron. 30% of its orbital is on one Sn, with 22% in all on two Se and 21% in all on two S nearby. The Sn's 2 bonds to S, of 2.56 Å, lengthen by 0.11 Å, and its 3 bonds to Se, of 2.57 to 2.64 Å, lengthen by between 0.07 and 0.11 Å. The Sn moves 0.21 Å relative to those neighbours.", "At a charge of −1 it or the atoms near it can rearrange, but the best such structure that was found misses being stable by 0.01 eV where it comes nearest: it has 3 Sn at 2.25 to 2.75 Å, where S had 3 Sn at 2.60 Å, and lies 0.8 Å off the site.", "These energies put the crystal 14 meV per atom above its competing phases of other formulas, which is within the functional's error, so it is taken as level with them, which narrows the chemical potentials' range or fixes them.", "The following capture's numbers are only for information, and aren't settled, since the energy of one of its two charges isn't. At a charge of 0 the defect can capture a hole from the valence-band top, which frees 1.25 eV. The atoms then move, by 3.8 amu^½ Å in mass-weighted distance, and give 0.46 eV to phonons, so the emission peaks at 0.80 eV. Of that relaxation, 0.11 eV is the correction for the cell's size, mostly for the ions' polarisation beyond it. The motion and its forces are only those within the cell. By the forces that set off that motion, the phonons' mean energy is 24 meV, and so the Huang–Rhys factor is 19. That makes the band 0.24 eV wide at half its height in the cold, and 0.37 eV at 300 K. The two states' parabolas cross 0.35 eV up, which is the classical barrier to capture without light. Any error in HSE06's gap passes into these energies.", "At a charge of 0 the electron is loosely trapped. In our tests such ones came out up to 1.1 eV deeper than in HSE06, so that charge's energy and levels aren't settled.", "These numbers aren't settled, and are only for information. With the Fermi level at the valence-band top, the formation energy came out at 0.88 eV at a charge of 0. A localised carrier's energy is from an orbital of the distorted cell without it, and moves with its band edge from r²SCAN to HSE06. Counted from the valence-band top, the runs put the level (+1/0) at 1.25 eV.", "F₂ is taken as no richer than at 1000 K and 1 bar, and all else is at 0 K. With the Fermi level less than 0.37 eV above the valence-band top its energy is below zero, so it would form until it had pushed the Fermi level back.", "The remaining notes are on the crystal's structure and ground state.", "Another structure of this formula, one from OQMD in space group Pmn2_1, lies 9 meV per atom below the crystal."], "on_the_method": {"known_error": "Twenty donors' levels were 0.15 eV from measured ones on average, but the seven deeper than 0.1 eV were 0.4 off and the worst 1.4; formation energies were 0.5 eV off for Schottky and Frenkel pairs, nearly all in halides, and a like calculation of neutral oxygen vacancies was 0.8 eV off."}}, "run_times": {"this_property": ["Our DFT code, r²SCAN single point, 2 runs (3 atoms): 6 s (144 k-points) and 11 s (600 k-points) on 4 vCPUs (AMD EPYC).", "Our DFT code, r²SCAN single point with band energies, 3 runs (3 atoms, 144 k-points): from 6 s (bands at 35 k-points) to 8 s (bands at 127 k-points) on 4 vCPUs (AMD EPYC), summing to 20 s.", "Our DFT code, HSE06 single point with band energies (3 atoms, 243 k-points, bands at 5 k-points): 41 s on 16 vCPUs (Intel Xeon).", "Our DFT code, r²SCAN single point with band energies (3 atoms, 288 k-points, bands at 4 k-points): 4 s on 4 vCPUs (Intel Xeon).", "Our DFT code, r²SCAN DFPT Γ-point phonons, permittivity and Born charges with their ground state (3 atoms, 243 k-points, further k-points of its own for the field's response): 44 s on 4 vCPUs (Intel Xeon).", "pydefect, finite-size charge corrections, 18 runs: 2 to 4 s each on 4 vCPUs, summing to 46 s.", "Its runs, timed or not, include those on the perfect crystal, and any on an element, but not those behind its hull of competing phases."]}}